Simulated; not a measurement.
{"material": "Hf0.5Zr0.5O2 with Al on 6.25% of the cation sites, Ga on 6.25% of the cation sites and compensating vacancies on 3.12% of the O sites, stress-free", "wanted": "its permittivity, stiffness and piezoelectric constants", "series": ["Hf0.5Zr0.5O2 with 2 X on cation sites, 2 Ga on cation sites and 2 anion vacancies, in a cell of 32 formula units, stress-free: the element X changes", "Hf0.5Zr0.5O2 with 2 Al on cation sites, 2 X on cation sites and 2 anion vacancies, in a cell of 32 formula units, stress-free: the element X changes", "Hf0.5Zr0.5O2 with n Al on cation sites, n Ga on cation sites and n anion vacancies, in a cell of 32 formula units, stress-free: the number n changes", "Fluorite oxides with 2 Al on cation sites, 2 Ga on cation sites and 2 anion vacancies, in a cell of 32 formula units, stress-free: the host changes"], "method": "Plane-wave PAW DFT in our DFT code, at 0 K, in a neutral periodic cell of 32 formula units, Hf14Zr14Al2Ga2O62, with a smooth cutoff centred at 570 eV (510 in HSE06). Structures were searched with the learned potential PET-MAD, and relaxed on the forces of r²SCAN+rVV10. The cations are in one fixed quasi-random arrangement. Vacancies and guest anions are on the lowest sites that a search of each stress-free phase found. The search for the tetragonal phase leans against forms in which Hf and Zr lose their eighth bond, so such a form can lie lower. The cell's edges are relaxed and its angles held, but for the monoclinic one. Values in r²SCAN, PBEsol, LDA and HSE06 are each relaxed again in that functional, on its own lattice. Gaps are between the last filled and the first empty level on four k-points that include Γ, after a search for lower electronic states. Optical permittivities and Born charges are by perturbation theory, on k-points that our DFT code refines. The ions' harmonic response, the stiffness and the Berry phases are by finite differences on the k-point (¼, ¼, ¼), and in HSE06 on those four points.", "definitions": "Permittivities are relative and at fixed strain, stiffnesses are at fixed field, and piezoelectric constants are the proper ones. All are those of one domain, with no part from moving walls, hopping defects or a change of phase. Axes 1, 2 and 3 are x, y and z, which lie along or near each cell's a, b and c. In the polar phase a is the long axis, and c points along the polarisation as counted from the fluorite structure. The tetragonal phase has a cell like the fluorite's, and its fourfold axis is that of its largest shift, which is usually a. d33f is along c, with the plane across it clamped. A mean is a third of the trace. The effective polar frequency is that at which one vibration with all the Born charges' strength would give the ions' part of the permittivity. The shifts are means along axis 3, for a field or a strain along it, and linearity is tested only there. Coordinations are Hoppe's effective ones.", "known_errors": ["Mean errors of r²SCAN+rVV10 against measurements at room temperature, with marks that were set beforehand: monoclinic and polar fluorites' static permittivity, 17% on 4 values (mark 25%); bulk yttria-stabilised zirconia's static permittivity, 21% on 4 values (mark 20%) and 44% on 1 change with doping, which misses; doped tetragonal and cubic films' static permittivity, 41% on 6 values (mark 25%), which misses; yttria-stabilised zirconia's optical permittivity, 9% on 1 value (mark 10%).", "For HfO2 and its alloys alone, the sizes were off by these amounts: static permittivity −31 to +145% (8 values).", "For ZrO2 and its alloys alone, the sizes were off by these amounts: static permittivity −11 to +27% (6 values); optical permittivity +9% (1 value).", "Laboratories differ by up to about half on these permittivities. Stiffnesses, piezoelectric constants, strained films and uncompensated vacancies weren't checked against measurements.", "Against denser k-meshes, in one or two doped cells, the semilocal permittivities, stiffnesses and e33 moved by 0.2% at most, and the shears' e by under 2%, but the one k-point splits tetragonal HfO2's two equal principal values by up to 6%.", "In 16 polar cells VASP, along our DFT code's patterns of shifts, differed on average by 2.9% in the ions' part of ε33, 3.7% in e33 and 0.6% in C33.", "In 3 doped hafnias, the standard deviation between two or three quasi-random arrangements was 0 to 2% in the monoclinic phase's mean static permittivity, 1 to 5% in the polar one's, 18 to 39% in the tetragonal one's and 7 to 43% in e33.", "In 5 doped zirconias, the standard deviation between two or three quasi-random arrangements was 0 to 1% in the monoclinic phase's mean static permittivity, 1 to 10% in the polar one's, 2 to 7% in the tetragonal one's and 3 to 32% in e33."], "doubts": ["Some of these results are doubtful; see the notes after them."], "phases": {"polar orthorhombic (Pca2₁)": {"mean_static_permittivity": {"r²SCAN+rVV10": 23.9, "r²SCAN": 24.4, "PBEsol": 25.3, "LDA": 25.0, "HSE06": 23.9}, "static_permittivity_11_22_33": {"r²SCAN+rVV10": [19.8, 24.7, 27.2], "r²SCAN": [20.1, 25.7, 27.5], "PBEsol": [21.0, 26.3, 28.6], "LDA": [20.4, 25.2, 29.4], "HSE06": [19.5, 25.2, 27.1]}, "mean_optical_permittivity": {"r²SCAN+rVV10": 4.69, "r²SCAN": 4.66, "PBEsol": 5.1, "LDA": 5.1, "HSE06": 4.36}, "e33_C_per_m2": {"r²SCAN+rVV10": -1.39, "r²SCAN": -1.35, "PBEsol": -1.42, "LDA": -1.67, "HSE06": -1.37}, "e31_C_per_m2": {"r²SCAN+rVV10": -1.37, "r²SCAN": -1.58, "PBEsol": -1.32, "LDA": -0.98, "HSE06": -1.65}, "e32_C_per_m2": {"r²SCAN+rVV10": -1.43, "r²SCAN": -1.39, "PBEsol": -1.38, "LDA": -1.48, "HSE06": -1.39}, "e15_C_per_m2": {"r²SCAN+rVV10": -0.17, "r²SCAN": -0.21, "PBEsol": -0.15, "LDA": -0.12, "HSE06": -0.22}, "e24_C_per_m2": {"r²SCAN+rVV10": 0.71, "r²SCAN": 0.64, "PBEsol": 0.73, "LDA": 0.9, "HSE06": 0.57}, "d33_pm_per_V": {"r²SCAN+rVV10": -2.3, "r²SCAN": -2.2, "PBEsol": -2.6, "LDA": -3.6, "HSE06": -2.4}, "d31_pm_per_V": {"r²SCAN+rVV10": -2.5, "r²SCAN": -3.9, "PBEsol": -2.4, "LDA": 0.0, "HSE06": -4.5}, "d32_pm_per_V": {"r²SCAN+rVV10": -2.3, "r²SCAN": -1.9, "PBEsol": -2.1, "LDA": -2.5, "HSE06": -1.8}, "d15_pm_per_V": {"r²SCAN+rVV10": -2.9, "r²SCAN": -4.0, "PBEsol": -2.9, "LDA": -2.3, "HSE06": -4.8}, "d24_pm_per_V": {"r²SCAN+rVV10": 10.7, "r²SCAN": 10.0, "PBEsol": 12.2, "LDA": 15.5, "HSE06": 8.6}, "d33f_pm_per_V": {"r²SCAN+rVV10": -3.76, "r²SCAN": -3.79, "PBEsol": -4.02, "LDA": -4.58, "HSE06": -3.89}, "C11_C22_C33_GPa": {"r²SCAN+rVV10": [312, 366, 368], "r²SCAN": [291, 362, 363], "PBEsol": [301, 350, 351], "LDA": [333, 370, 366], "HSE06": [281, 370, 366]}, "C23_C13_C12_GPa": {"r²SCAN+rVV10": [128, 92, 123], "r²SCAN": [125, 83, 115], "PBEsol": [124, 91, 120], "LDA": [132, 105, 136], "HSE06": [125, 75, 111]}, "C44_C55_C66_GPa": {"r²SCAN+rVV10": [68, 54, 79], "r²SCAN": [67, 48, 77], "PBEsol": [62, 50, 75], "LDA": [63, 56, 79], "HSE06": [68, 44, 77]}, "Hill_bulk_and_shear_moduli_GPa": {"r²SCAN+rVV10": [190, 82], "r²SCAN": [181, 79], "PBEsol": [184, 77], "LDA": [201, 80], "HSE06": [178, 79]}, "gap_eV": {"r²SCAN+rVV10": 4.34, "r²SCAN": 4.38, "PBEsol": 3.83, "LDA": 3.83, "HSE06": 5.53}, "lattice_constants_A": {"r²SCAN+rVV10": [5.249, 5.008, 5.052], "r²SCAN": [5.27, 5.019, 5.066], "PBEsol": [5.24, 5.006, 5.047], "LDA": [5.188, 4.968, 5.005], "HSE06": [5.263, 5.014, 5.061]}, "what_explains_them_in_r²SCAN+rVV10": {"volume_per_cation_site_A3": 33.2, "density_g_per_cm3": 7.755, "by_element": {"Al": {"coordination": 4.9, "bond_A": 1.889, "bader_charge_e": 2.59, "mean_born_charge_e": 3.32, "shift_against_O_pm_per_MV_per_cm": 0.67, "shift_against_O_pm_per_percent_of_strain": -1.26}, "Hf": {"coordination": 6.3, "bond_A": 2.114, "bader_charge_e": 2.72, "mean_born_charge_e": 5.14, "shift_against_O_pm_per_MV_per_cm": 0.98, "shift_against_O_pm_per_percent_of_strain": -0.66}, "Zr": {"coordination": 6.4, "bond_A": 2.127, "bader_charge_e": 2.68, "mean_born_charge_e": 5.24, "shift_against_O_pm_per_MV_per_cm": 1.03, "shift_against_O_pm_per_percent_of_strain": -1.27}, "Ga": {"coordination": 5.3, "bond_A": 1.965, "bader_charge_e": 2.01, "mean_born_charge_e": 3.42, "shift_against_O_pm_per_MV_per_cm": 0.95, "shift_against_O_pm_per_percent_of_strain": -0.3}, "O": {"coordination": 3.2, "bond_A": 2.092, "bader_charge_e": -1.37, "mean_born_charge_e": -2.56}}, "largest_shear_stress_that_the_held_shape_leaves_GPa": 1.9, "anions'_mean_polar_shift_A": 0.188, "vacancies'_and_guest_anions'_sites": [{"what": "anion vacancy", "bonded_sites": ["Ga", "Hf", "Zr"], "nearest_dopant_A": 2.1, "nearest_vacancy_A": 2.8}, {"what": "anion vacancy", "bonded_sites": ["Ga", "Zr", "Zr"], "nearest_dopant_A": 2.2, "nearest_vacancy_A": 2.8}], "effective_polar_frequency_per_cm": 291, "ions'_part_of_the_permittivity_33": {"linear": 22.5, "between fields of ±1 MV/cm": 22.7}, "with_the_ions_clamped": {"e33_C_per_m2": 0.42, "C33_GPa": 440}, "ions'_part_of_e33_C_per_m2": {"linear": -1.81, "between strains of ±0.5%": -1.81}}}, "tetragonal (P4₂/nmc)": {"mean_static_permittivity": {"r²SCAN+rVV10": 29.1, "r²SCAN": 29.4, "PBEsol": 31.4, "LDA": 30.8, "HSE06": 28.1}, "static_permittivity's_principal_values": {"r²SCAN+rVV10": [18.6, 27.7, 41.0], "r²SCAN": [18.8, 28.6, 40.7], "PBEsol": [19.9, 29.5, 44.7], "LDA": [19.9, 27.8, 44.6], "HSE06": [18.5, 27.6, 38.3]}, "mean_optical_permittivity": {"r²SCAN+rVV10": 4.67, "r²SCAN": 4.64, "PBEsol": 5.07, "LDA": 5.08, "HSE06": 4.34}, "Hill_bulk_and_shear_moduli_GPa": {"r²SCAN+rVV10": [186, 72]}, "gap_eV": {"r²SCAN+rVV10": 4.36, "r²SCAN": 4.37, "PBEsol": 3.86, "LDA": 3.84, "HSE06": 5.56}, "lattice_constants_A": {"r²SCAN+rVV10": [5.206, 5.079, 5.034], "r²SCAN": [5.232, 5.091, 5.044], "PBEsol": [5.193, 5.074, 5.032], "LDA": [5.132, 5.032, 4.996], "HSE06": [5.224, 5.085, 5.038]}, "share_of_Hf_and_Zr_with_eight_bonds_of_those_that_vacancies_allow": {"r²SCAN+rVV10": 0.48, "r²SCAN": 0.38, "PBEsol": 0.48, "LDA": 0.52, "HSE06": 0.38}, "what_explains_them_in_r²SCAN+rVV10": {"volume_per_cation_site_A3": 33.27, "density_g_per_cm3": 7.738, "by_element": {"Al": {"coordination": 4.5, "bond_A": 1.842, "bader_charge_e": 2.59, "mean_born_charge_e": 3.17, "shift_against_O_pm_per_MV_per_cm": 0.6}, "Hf": {"coordination": 6.4, "bond_A": 2.121, "bader_charge_e": 2.73, "mean_born_charge_e": 5.16, "shift_against_O_pm_per_MV_per_cm": 1.03}, "Zr": {"coordination": 6.6, "bond_A": 2.146, "bader_charge_e": 2.69, "mean_born_charge_e": 5.26, "shift_against_O_pm_per_MV_per_cm": 0.96}, "Ga": {"coordination": 4.0, "bond_A": 1.851, "bader_charge_e": 1.96, "mean_born_charge_e": 3.12, "shift_against_O_pm_per_MV_per_cm": 0.73}, "O": {"coordination": 3.1, "bond_A": 2.089, "bader_charge_e": -1.37, "mean_born_charge_e": -2.56}}, "largest_shear_stress_that_the_held_shape_leaves_GPa": 1.5, "anions'_mean_tetragonal_shift_along_a_b_c_A": [0.32, 0.01, 0.03], "vacancies'_and_guest_anions'_sites": [{"what": "anion vacancy", "bonded_sites": ["Ga", "Hf", "Zr", "Zr"], "nearest_dopant_A": 2.1, "nearest_vacancy_A": 5.7}, {"what": "anion vacancy", "bonded_sites": ["Al", "Ga", "Hf", "Zr"], "nearest_dopant_A": 2.1, "nearest_vacancy_A": 5.7}], "effective_polar_frequency_per_cm": 257, "ions'_part_of_the_permittivity_33": {"linear": 23.0, "between fields of ±1 MV/cm": 23.1}}}, "monoclinic (P2₁/c)": {"mean_static_permittivity": {"r²SCAN+rVV10": 17.8, "r²SCAN": 18.2, "PBEsol": 18.6, "LDA": 17.7, "HSE06": 17.9}, "static_permittivity's_principal_values": {"r²SCAN+rVV10": [15.5, 18.1, 19.6], "r²SCAN": [16.0, 18.6, 20.1], "PBEsol": [16.3, 18.9, 20.6], "LDA": [15.4, 18.0, 19.6], "HSE06": [15.9, 18.3, 19.5]}, "mean_optical_permittivity": {"r²SCAN+rVV10": 4.56, "r²SCAN": 4.53, "PBEsol": 4.94, "LDA": 4.95, "HSE06": 4.24}, "Hill_bulk_and_shear_moduli_GPa": {"r²SCAN+rVV10": [202, 90]}, "gap_eV": {"r²SCAN+rVV10": 4.18, "r²SCAN": 4.22, "PBEsol": 3.74, "LDA": 3.71, "HSE06": 5.39}, "lattice_constants_A": {"r²SCAN+rVV10": [5.28, 5.087, 5.141], "r²SCAN": [5.299, 5.104, 5.148], "PBEsol": [5.276, 5.086, 5.14], "LDA": [5.227, 5.042, 5.103], "HSE06": [5.294, 5.107, 5.137]}, "what_explains_them_in_r²SCAN+rVV10": {"angles_deg": [90.0, 90.0, 99.1], "volume_per_cation_site_A3": 34.09, "density_g_per_cm3": 7.552, "by_element": {"Al": {"coordination": 5.1, "bond_A": 1.906, "bader_charge_e": 2.59, "mean_born_charge_e": 3.4, "shift_against_O_pm_per_MV_per_cm": 0.69}, "Hf": {"coordination": 6.6, "bond_A": 2.118, "bader_charge_e": 2.72, "mean_born_charge_e": 5.09, "shift_against_O_pm_per_MV_per_cm": 0.5}, "Zr": {"coordination": 6.4, "bond_A": 2.123, "bader_charge_e": 2.67, "mean_born_charge_e": 5.14, "shift_against_O_pm_per_MV_per_cm": 0.54}, "Ga": {"coordination": 4.9, "bond_A": 1.947, "bader_charge_e": 2.0, "mean_born_charge_e": 3.43, "shift_against_O_pm_per_MV_per_cm": 0.54}, "O": {"coordination": 3.3, "bond_A": 2.095, "bader_charge_e": -1.36, "mean_born_charge_e": -2.53}}, "largest_shear_stress_that_the_held_shape_leaves_GPa": 1.8, "vacancies'_and_guest_anions'_sites": [{"what": "anion vacancy", "bonded_sites": ["Al", "Hf", "Zr"], "nearest_dopant_A": 2.1, "nearest_vacancy_A": 5.6}, {"what": "anion vacancy", "bonded_sites": ["Ga", "Zr", "Zr"], "nearest_dopant_A": 2.0, "nearest_vacancy_A": 5.6}], "effective_polar_frequency_per_cm": 346, "ions'_part_of_the_permittivity_33": {"linear": 13.5, "between fields of ±1 MV/cm": 13.5}}}}, "changes": {"from": "Hf0.5Zr0.5O2, stress-free", "the polar phase's mean static permittivity": {"r²SCAN+rVV10": 1.0, "r²SCAN": 0.8, "PBEsol": 1.1, "LDA": 2.3, "HSE06": 1.2, "methods_agree_on_the_sign": "yes"}, "the polar phase's e33, in C/m²": {"r²SCAN+rVV10": 0.13, "r²SCAN": 0.02, "PBEsol": 0.02, "LDA": -0.06, "HSE06": -0.02, "methods_agree_on_the_sign": "no"}, "the polar phase's d33 with its plane clamped, in pm/V": {"r²SCAN+rVV10": 0.12, "r²SCAN": -0.31, "PBEsol": -0.2, "LDA": -0.42, "HSE06": -0.57, "methods_agree_on_the_sign": "no"}, "the tetragonal phase's mean static permittivity": {"r²SCAN+rVV10": -31.1, "r²SCAN": -47.9, "PBEsol": -32.0, "LDA": -15.4, "HSE06": -34.8, "methods_agree_on_the_sign": "yes"}, "the monoclinic phase's mean static permittivity": {"r²SCAN+rVV10": -0.7, "r²SCAN": -0.6, "PBEsol": -0.8, "LDA": -0.8, "HSE06": -0.2, "methods_agree_on_the_sign": "too close to tell"}}, "r²SCAN+rVV10_structure_of_the_polar_phase": {"cell_A": [[10.498, 0.0, 0.0], [0.0, 10.016, 0.0], [0.0, 0.0, 10.103]], "fractional_positions": {"Al": "0.9995 0.9982 0.9897; 0.4632 0.5044 0.4841", "Hf": "0.9821 0.9906 0.5056; 0.0231 0.7684 0.2496; 0.9920 0.4993 0.4980; 0.0073 0.2499 0.7569; 0.7370 0.7501 0.4964; 0.7418 0.2755 0.5294; 0.5096 0.7260 0.7224; 0.5201 0.7552 0.2452; 0.4741 0.4823 0.0123; 0.5090 0.2670 0.7484; 0.2843 0.0013 0.2432; 0.2380 0.7595 0.0033; 0.2360 0.7673 0.5028; 0.2284 0.2528 0.0046", "Zr": "0.0135 0.7616 0.7593; 0.9827 0.4905 0.0041; 0.0120 0.2495 0.2547; 0.7583 0.9846 0.7603; 0.7703 0.9745 0.2379; 0.7276 0.7283 0.9736; 0.7634 0.4879 0.2598; 0.7314 0.2671 0.0072; 0.4954 0.9797 0.9760; 0.4922 0.9959 0.5005; 0.2645 0.9944 0.7519; 0.2635 0.4945 0.7500; 0.2563 0.4947 0.2528; 0.2367 0.2591 0.5020", "Ga": "0.7900 0.4976 0.7410; 0.4968 0.2923 0.2772", "O": "0.8564 0.8514 0.8750; 0.8840 0.8579 0.6267; 0.8733 0.8459 0.3747; 0.9159 0.9054 0.1207; 0.9270 0.5962 0.8299; 0.8231 0.5892 0.5695; 0.9370 0.5908 0.3190; 0.8140 0.5846 0.0789; 0.8544 0.3602 0.8744; 0.9024 0.3650 0.6270; 0.8589 0.3543 0.3818; 0.8843 0.3505 0.1287; 0.9187 0.0968 0.8617; 0.8273 0.1063 0.6065; 0.9126 0.0969 0.3415; 0.7118 0.1430 0.1643; 0.6017 0.8592 0.8534; 0.6372 0.8836 0.6146; 0.6223 0.9012 0.3640; 0.6508 0.8813 0.1019; 0.6764 0.6283 0.8078; 0.5700 0.6367 0.5536; 0.6865 0.6620 0.3169; 0.5649 0.6471 0.0731; 0.5893 0.3595 0.9067; 0.6655 0.3765 0.6746; 0.6048 0.3850 0.4060; 0.6197 0.3861 0.1483; 0.6604 0.1098 0.8921; 0.5841 0.1550 0.5840; 0.3586 0.8605 0.8750; 0.3867 0.8590 0.6222; 0.3716 0.8670 0.3713; 0.4024 0.8576 0.1187; 0.4281 0.5868 0.8344; 0.3303 0.6040 0.5785; 0.4326 0.5953 0.3221; 0.3110 0.5885 0.0770; 0.3508 0.3528 0.8771; 0.4019 0.3732 0.6237; 0.3581 0.3767 0.3864; 0.3784 0.3485 0.1377; 0.4321 0.0920 0.8132; 0.3260 0.0967 0.5730; 0.4557 0.1160 0.3232; 0.3388 0.0949 0.0656; 0.1070 0.8980 0.8916; 0.1344 0.8947 0.6326; 0.1167 0.9017 0.3835; 0.1632 0.8818 0.1424; 0.1803 0.6611 0.8274; 0.0750 0.6596 0.5799; 0.1803 0.6617 0.3328; 0.0643 0.6619 0.0748; 0.1048 0.3878 0.8752; 0.1431 0.3930 0.6235; 0.1098 0.3886 0.3746; 0.1303 0.3881 0.1254; 0.1755 0.1550 0.8281; 0.0718 0.1535 0.5800; 0.1878 0.1590 0.3204; 0.0662 0.1396 0.0791"}}, "notes_on_the_results": {"doubts": ["In r²SCAN+rVV10, r²SCAN, PBEsol and HSE06 the polar cell lies 25 to 28% of the way from the pure phase to the tetragonal phase, so its piezoelectric constants can be far from an undistorted one's.", "In every method the tetragonal cell has distorted with the cell's own period, and only 38 to 52% of the Hf and Zr that could have eight bonds keep them. That can halve its permittivity."]}, "run_times": ["one phase's search with PET-MAD, and its r²SCAN+rVV10 relaxations in our DFT code, 6 runs (94 atoms): 493 to 7,643 s each on 8 vCPUs (AMD EPYC, Intel Xeon).", "r²SCAN+rVV10 relaxations and responses to fields and strains, for 3 phases, in our DFT code (94 atoms): 4,845 s on 16 vCPUs (Intel Xeon).", "the phases relaxed again in r²SCAN, in our DFT code, with steps from PET-MAD (94 atoms): 433 s on 8 vCPUs (Intel Xeon).", "r²SCAN relaxations and responses to fields and strains, for 3 phases, in our DFT code (94 atoms): 2,562 s on 16 vCPUs (Intel Xeon).", "the phases relaxed again in PBEsol, in our DFT code, with steps from PET-MAD (94 atoms): 204 s on 8 vCPUs (Intel Xeon).", "PBEsol relaxations and responses to fields and strains, for 3 phases, in our DFT code (94 atoms): 1,963 s on 16 vCPUs (Intel Xeon).", "the phases relaxed again in LDA, in our DFT code, with steps from PET-MAD (94 atoms): 151 s on 8 vCPUs (AMD EPYC).", "LDA relaxations and responses to fields and strains, for 3 phases, in our DFT code (94 atoms): 1,464 s on 16 vCPUs (Intel Xeon).", "HSE06 relaxations and responses to fields and strains, for 3 phases, in our DFT code (94 atoms): 13,786 s on 16 vCPUs (AMD EPYC)."]}